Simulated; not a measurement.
{"formula": "Y2CrAgC", "space_group": "P4/mmm", "property": "orbital make-up of the electronic states", "method": {"name": "r²SCAN, with Löwdin's projections of the states", "program": "our DFT code", "known_error": "In our tests on 61 crystals, our DFT code and VASP agreed within 0.05 eV on a centre and 1 point on a share nine times in ten, but another choice of orbitals often changes a share by 10 to 60% of itself, and typically moves a centre by 0.1 eV, or by 0.3 for an early metal's d and 0.7 for a metal's p."}, "notes": ["Our DFT code projects the states on free atoms' orbitals, made orthogonal by Löwdin's method, and our own script averages over energy, so counts and shares are approximate.", "A shell's centre is the mean energy of the middle 80% of its filled states, over all its element's atoms, and its marks are the means around their 10% and 90% points. Its count includes its share of the bonds, so a formally empty shell has one too.", "Energies are from the Fermi level, and states are counted down to −12 eV, or −17 for Y 4d, Cr 3d and C 2p. A shell may have gaps between its marks, so its centre is a mean and needn't be a level. Weight in a distant band can pull a mark far out, and the centre too.", "Densities of states are of both spins, and are converged to about 5%, except beside narrow peaks and in dips. Those at the Fermi level are averaged over about 0.1 eV, so beside a steep edge they take in its tail.", "The rest of the states lies in shells that aren't named, such as most elements' outer s, or in no orbital, as between the atoms. Most metals' empty p shells aren't projected on, so their neighbours' counts and shares take in part of that weight.", "The d shell of Y is wide enough to take in part of the neighbours' states, so its weight in the filled states and at the Fermi level can be too high.", "The remaining notes are on the crystal's structure and ground state.", "r²SCAN puts the magnetic metals Cr, Fe and Co too low in energy beside many of their compounds, so one that has been made can seem unstable, most of all where that element is among its competing phases.", "r²SCAN can give a metal moments that are too large, or that the real one lacks, and can choose the wrong order."], "structure": {"cell": {"a": 5.022, "c": 3.891}, "sites": [["Y", "2e", 0, 0.5, 0.5], ["Cr", "1a", 0, 0, 0], ["Ag", "1c", 0.5, 0.5, 0], ["C", "1b", 0, 0, 0.5]], "relaxed_in": "r²SCAN", "starting_structure": "a calculated one from the Alexandria database"}, "values": {"filled_shells": {"Y 4d": {"electrons_per_atom": 2.0, "centre_eV": -2.04, "lower_mark_eV": null, "upper_mark_eV": -0.3}, "Cr 3d": {"electrons_per_atom": 4.9, "centre_eV": -2.07, "lower_mark_eV": -4.2, "upper_mark_eV": -0.7}, "Ag 4d": {"electrons_per_atom": 9.7, "centre_eV": -4.9, "lower_mark_eV": -5.1, "upper_mark_eV": -4.6}, "C 2p": {"electrons_per_atom": 3.4, "centre_eV": -2.85, "lower_mark_eV": -4.4, "upper_mark_eV": -1.2}}, "states_at_the_fermi_level_per_eV_per_atom": 0.36, "mean_states_per_eV_per_atom_in_ranges_from_the_fermi_level": {"−1.5 to 0 eV": 0.63, "−0.3 to 0 eV": 0.48, "0 to 0.3 eV": 0.3, "0 to 1.5 eV": 0.63}, "shares_at_the_fermi_level_percent": {"Y 4d": 52, "Cr 3d": 17, "C 2p": 4, "Ag 4d": 3, "the rest": 24}, "states_at_the_fermi_level_per_eV_per_atom_of_its_element": {"Y 4d": 0.46, "Cr 3d": 0.31, "Ag 4d": 0.049, "C 2p": 0.077}}, "ground_state": {"method": "r²SCAN", "program": "our DFT code", "energy_above_hull_meV_per_atom": 14, "magnetic_order": "ferromagnetic"}, "notes_on_the_results": {"notes": ["Part of Y 4d lies far down, among the s bands, which pull its lower mark down to −6.1 eV, so that isn't given as a value.", "Within 1.5 eV of the Fermi level the density of states, per eV and atom and averaged over about 0.1 eV, is highest (1.08) at +1.45 eV. Within 1.5 eV of the Fermi level it is lowest (0.26) at +0.30 eV."]}, "run_times": {"this_property": ["Our DFT code, r²SCAN single point with density of states (5 atoms, 441 k-points, 2,873-point k-mesh for the density of states, spin-polarised): 13 s on 16 vCPUs (AMD EPYC)."]}}